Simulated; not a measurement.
{"formula": "Ba6Ca6Mg(CO3)13", "space_group": "R3", "property": "spin–orbit splittings at the band edges", "method": {"name": "r²SCAN with spin–orbit coupling", "program": "dft", "known_error": "In our tests on 11 semiconductors with no atom heavier than tellurium, r²SCAN's split-off energies were typically 5% under the measured ones (in Carrier and Wei, arXiv:cond-mat/0403409), while its gaps are usually too narrow, and its spin splittings have had only one test against measurement (Sakano et al., arXiv:1205.3005)."}, "notes": ["The bands, and so the gap, were made self-consistent with spin–orbit coupling, with no atom moved.", "Coordinates of k are in the reciprocal axes of the conventional cell.", "The remaining notes are on the crystal's structure and ground state.", "The gap in r²SCAN is typically 20 to 30% too narrow, by our tests."], "values": {"r²SCAN_gap_without_the_coupling_eV": 5.36, "r²SCAN_gap_with_the_coupling_eV": 5.36, "valence_top_at": "zone-boundary point k = (0, 1, 0.5)", "conduction_bottom_at": "near k = (0, 0, 0.62)", "valence_spin_splitting_meV": 0, "valence_spin_splitting_coefficient_α_eV_Å": "under 0.05", "conduction_spin_splitting_meV": 0}, "structure": {"cell": {"a": 18.304, "c": 8.646}, "sites": [["Ba", "9b", 0.053, 0.1749, 0], ["Ba", "9b", 0.1812, 0.1267, 0.4033], ["Ca", "9b", -0.0004, 0.579, 0.3449], ["Ca", "9b", 0.0877, 0.3357, 0.393], ["Mg", "3a", 0, 0, 0.6819], ["C", "3a", 0, 0, 0.1645], ["C", "9b", 0.0284, 0.5955, 0.843], ["C", "9b", 0.0515, 0.1807, 0.5534], ["C", "9b", 0.1003, 0.3634, 0.8982], ["C", "9b", 0.1807, 0.1286, 0.8344], ["O", "9b", 0.0028, 0.5188, 0.8794], ["O", "9b", 0.0059, 0.8008, 0.8124], ["O", "9b", 0.0186, 0.7922, 0.1532], ["O", "9b", 0.0214, 0.309, 0.9205], ["O", "9b", 0.0333, 0.103, 0.5381], ["O", "9b", 0.0452, 0.687, 0.153], ["O", "9b", 0.0789, 0.0555, 0.1618], ["O", "9b", 0.0931, 0.5528, 0.1861], ["O", "9b", 0.1046, 0.0675, 0.8184], ["O", "9b", 0.1247, 0.4421, 0.9189], ["O", "9b", 0.1352, 0.4631, 0.2579], ["O", "9b", 0.1529, 0.3391, 0.8652], ["O", "9b", 0.208, 0.4285, 0.5495]], "relaxed_in": "r²SCAN", "starting_structure": "a calculated one from the Materials Project"}, "ground_state": {"method": "r²SCAN", "program": "dft", "energy_above_hull_meV_per_atom": 2, "magnetic_order": "none"}, "notes_on_the_results": {"notes": ["Without the coupling, neither edge is a threefold level that lies clear of the other bands, so no split-off energy is given.", "Spins at the valence edge: the band's two branches lie within 1 meV of each other. Near the zone-boundary point k = (0, 1, 0.5) they have no splitting that is linear in k, or one with a coefficient under 0.05 eV Å.", "Spins at the conduction edge: the band's two branches lie within 1 meV of each other. The edge is a valley away from the k-points at which time reversal makes them meet, so it has no linear coefficient."]}, "run_times": {"this_property": ["r²SCAN+SOC single point with band energies (65 atoms, 3×3×3 k-mesh, with a search for the band edges over many further k-points): 5.7 min on 16 vCPUs (AMD EPYC)."]}}